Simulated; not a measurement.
{"formula": "SmTaO4", "space_group": "C2/c", "property": "refractive index and optical absorption", "method": {"name": "r²SCAN by independent particles, moved to HSE06's gap, without excitons, local fields, phonons or spin–orbit coupling", "program": "our DFT code"}, "notes": ["The 4f electrons of Sm are held in the core, so every transition from or to them is missing, and the real crystal can absorb light below these onsets.", "The onsets share the error of HSE06's gap. In our tests on 35 oxides of early transition metals to which it gave over 4 eV, HSE06's gap was always wider than the measured one, mostly an edge of absorption, by 1.0 eV on average.", "Coordinates of k are in the reciprocal axes of the conventional cell.", "The remaining notes are on the crystal's structure and ground state.", "Sm is calculated as trivalent, with its 4f electrons held in the core, so their moment and levels are left out. Its PAW file is pslibrary's, regenerated with an added f projector that was set by agreement with VASP.", "Sm's empty 4f level may really lie below the conduction band, and narrow the gap.", "The gap in r²SCAN is usually too narrow, unless a real 4f level lies inside it.", "The ground state's values with spin–orbit coupling are our DFT code's without it, plus the changes that VASP finds in r²SCAN, since our DFT code can't add it with our PAW files that hold 4f electrons in the core."], "values": {"refractive_index_at_long_wavelengths": 2.04, "electronic_permittivity": 4.15, "refractive_index_at_589_nm": 2.07, "refractive_index_at_589_nm_by_polarisation": {"along b": 2.04, "at 55° from a": 2.04, "at 15° from c": 2.13}, "birefringence_at_long_wavelengths": 0.081, "birefringence_at_589_nm": 0.088, "abbe_number": 43, "onset_of_direct_absorption_at_1_per_μm_eV": 5.97, "onset_above_band_gap_eV": 0.27, "onset_of_direct_absorption_at_10_per_μm_eV": 6.27, "direct_absorption_at_589_nm_per_μm": 0, "efficiency_of_an_ideal_solar_cell_0.5_μm_thick_by_direct_absorption_percent": 0.0}, "structure": {"cell": {"a": 7.098, "b": 11.162, "c": 5.106, "beta": 130.27}, "sites": [["Sm", "4e", 0, 0.1315, 0.25], ["Ta", "4e", 0, 0.6004, 0.25], ["O", "8f", 0.1527, 0.2924, 0.6601], ["O", "8f", 0.2384, 0.4685, 0.2042]], "relaxed_in": "r²SCAN", "starting_structure": "a calculated one from the Materials Project"}, "ground_state": {"method": "r²SCAN", "program": "our DFT code", "energy_above_hull_meV_per_atom": 0, "magnetic_order_without_4f_moments": "none"}, "notes_on_the_results": {"notes": ["Every transition is moved up by 1.09 eV, which makes the least direct gap 5.89 eV, as in HSE06. The band gap in HSE06 is 5.71 eV, and without phonons nothing is absorbed between the two.", "The transition across r²SCAN's least direct gap, at a point near k = (0, 0.85, 0), is weak: its Kane energy 2|p|²/m is 0.16 eV, as a mean over polarisations. The first transition at that point whose mean Kane energy is 1 eV or more lies 0.11 eV higher.", "Some polarisation reaches 1 per μm at 5.92 eV, and at 6.15 eV all of them do, a spread of 0.22 eV. The first polarisation lies at 65° from a and the last along b, 90° apart.", "Up to 13 eV, the mean ε₂, smoothed, has peaks of 4.9 at 7.8 eV and 6.5 at 10.9 eV."], "on_the_method": {"known_error": "We have no test with 4f electrons held in the core, and in our tests on 54 other crystals with direct gaps over 1.2 eV, it missed the refractive index measured below the gap by 3% on average."}}, "run_times": {"this_property": ["Our DFT code, HSE06 single point with band energies (12 atoms, 32 k-points, bands at 6 k-points): 76 s on 16 vCPUs (AMD EPYC).", "Our DFT code, r²SCAN single point with independent-particle optics, 2 runs (12 atoms, 120 k-points): 13 s (1 k-point for the optics, 43 empty bands) and 2.7 min (55 empty bands) on 4 vCPUs (AMD EPYC).", "Together these used 32 vCPU-minutes."]}}